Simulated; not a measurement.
{"formula": "YAg2", "space_group": "I4/mmm", "property": "relaxed structure and ground state", "method": {"name": "r²SCAN0", "program": "dft", "in_general": "The crystal is relaxed with density functional theory in a plane-wave PAW code, using r²SCAN0, a hybrid of r²SCAN with a quarter of exact exchange, with spin. DFT starts from a learned potential's guess (PET-MAD or PET-OMat) where that lies near the starting structure, and from the starting structure too where the guess goes far. A few collinear magnetic orders are tried wherever a moment survives, and the relaxation keeps the starting symmetry unless such an order lowers it. All this is at 0 K, for perfectly ordered crystals, without zero-point energy, spin–orbit coupling, a Hubbard U or long-range dispersion forces. Here r²SCAN relaxes each crystal first and searches its magnetic orders. r²SCAN0 then relaxes it again on a coarser k-mesh, and its energy is corrected to the usual mesh by the change that r²SCAN shows between the two. In HSE06, where we tested it, that leaves an error of about 2 meV per atom in an insulator, and up to 20 in a metal. Where both functionals give a crystal no moments and a gap of over 0.15 eV, and r²SCAN shows that the coarser mesh displaces its structure, that is corrected in the same way."}, "notes": ["r²SCAN0 began from r²SCAN's result, and ran on a coarser k-mesh. Its energy is corrected to the usual mesh by the change that r²SCAN shows between the two, which in a metal leaves it uncertain by 5 to 20 meV per atom."], "values": {"volume_Å3_per_atom": 21.23, "density_g_per_cm3": 7.94, "formation_energy_eV_per_atom": -0.311, "band_gap_eV": 0.0, "magnetic_order": "none"}, "structure": {"cell": {"a": 3.721, "c": 9.203}, "sites": [["Y", "2a", 0, 0, 0], ["Ag", "4e", 0, 0, 0.3289]], "relaxed_in": "r²SCAN0", "starting_structure": "a calculated one from the Materials Project", "before_relaxation": {"space_group": "I4/mmm", "cell": {"a": 3.72, "c": 9.217}, "sites": [["Y", "2a", 0, 0, 0], ["Ag", "4e", 0, 0, 0.3293]]}}, "notes_on_the_results": {"notes": ["Relaxed YAg₂: space group I4/mmm, 3 atoms in the primitive cell, 21.23 Å³ per atom, 7.94 g/cm³", "Neighbours: Y has 10 Ag (2 at 3.03 and 8 at 3.07 Å). Ag has 5 Ag (4 at 3.01 and 1 at 3.15 Å) and 5 Y (1 at 3.03 and 4 at 3.07 Å). The shortest Y–Y distance is 3.72 Å.", "Formation energy: −0.311 eV per atom, from hcp Y (space group P6_3/mmc, antiferromagnetic in the lowest state that our search found in r²SCAN0, unlike the real metal) and fcc Ag (space group Fm-3m).", "Magnetism: no moments. No lower state with moments came from a search in r²SCAN.", "r²SCAN had relaxed the crystal to 21.23 Å³ per atom.", "Band gap (r²SCAN0): none, so it is a metal."]}, "run_times": {"this_calculation": ["r²SCAN single point, 6 runs (3 atoms): from 3 s (147 k-points, spin-polarised) to 10 s (3,888 k-points) on 4 vCPUs, summing to 34 s.", "r²SCAN relaxation, 2 runs (3 atoms, 5 steps): 6 s (576 k-points) and 22 s (3,888 k-points) on 4 vCPUs (Intel Xeon 6975P-C).", "r²SCAN0 relaxation (3 atoms, 432 k-points, 4 steps): 3.9 min on 16 vCPUs (Intel Xeon).", "Together these used 66 vCPU-minutes."]}}